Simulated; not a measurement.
{"film": "amorphous In–Ga oxide (In:Ga = 1:5)", "defect": "an oxygen vacancy", "method": "Plane-wave PAW DFT in VASP 6.6.1, with the potentials In_d, Ga_d_GW, Zn, O and H, at 450 eV, in a periodic amorphous cell of about 72 metal atoms, made self-consistent at the one k-point (¼, ¼, ¼). Each run begins with a rough one in PBEsol, which in a charged cell gives a BRMIX warning, as it starts from neutral atoms. Every run is a single point at a structure that r²SCAN relaxed in our DFT code, in a cell that a learned potential had quenched. A defect's structure is a minimum from a search about one site. It needn't be the lowest there, nor its charge the stable one. The cell has one defect for about 100 O, and a uniform background cancels any charge. Its O are matched to the perfect film's by the least movement, which also names any vacant site, and a distance from the defect is from the nearest of that site and its H. r²SCAN and LAK are meta-GGAs, and HSE06 is a screened hybrid. A hyperfine coupling, as ESR or ENDOR sees it, is between the cell's one unpaired electron and a nucleus, with the atoms at rest, scalar relativity and no spin–orbit coupling. It has an isotropic (Fermi contact) part and a dipolar one, and its principal values include both. The core's polarisation is included for O, and left out for the metals. The nuclear g-factors are 5.586 for ¹H, −0.758 for ¹⁷O, 1.231 for ¹¹⁵In, 1.344 for ⁶⁹Ga and 0.350 for ⁶⁷Zn, from PySCF's table. An atom's spin is that within its own sphere, so the atoms' spins add up to less than one, and H's small sphere holds only about 37% of a neutral H atom's. The spread is the share of the atoms over which the spin lies, by the participation ratio of their spins' sizes. The pattern's standard deviation is that in field of all the ESR lines together, resolved splittings included, from the couplings of all the cell's In, Ga and H, taken as those isotopes, over all directions, at a g of 2 and in a much greater field. It isn't one line's width, and where one nucleus gives most of it, ESR may see separate lines. In, Ga and Zn count as bonded to O within 2.65, 2.35 and 2.5 Å, and to H within 2.45, 2.2 and 2.25, and H to O within 1.3.", "film's_making": "The film is modelled by 8 cubic, periodic and stoichiometric cells of 180 atoms, with no surface and no hydrogen of their own. A learned potential cooled each from a melt, at 10 K/ps from 1,900 to 700 K, at no pressure. r²SCAN relaxed the cells to zero pressure, though a cube keeps a shear stress of about 1 GPa, and aged them: it put a vacancy (neutral, and +2) or a proton at each O, or a hydride beside each metal atom, relaxed, undid that and relaxed again, and kept any form that was over 0.04 eV lower with no O–O or metal–metal bond. A wider search can still find lower ones. A sputtered or ALD film isn't made so, and its structure may differ.", "known_errors": "Such a form is almost never the stable one, and many sites have none. Of about 2,100, 99% lay over the mean of the two neighbouring charges in HSE06, and a neutral H atom by 1.7 to 3.2 eV. In eight small radicals in r²SCAN, each element's largest principal values were on average within 3% of those of PySCF with all electrons. In another, whose spin lies in a p orbital of O, r²SCAN's isotropic part there was 50% too large, and HSE06's 4%. At a Zn with spin in its d shell, the core's term that is left out can exceed the isotropic coupling. In six defects' cells in r²SCAN, four k-points moved the largest isotropic coupling by at most 3%, though in three the gap closed, so a larger cell, which wasn't tried, might not hold the electron so. LAK's and HSE06's values are at r²SCAN's structure, and would differ at their own. No second code has repeated a film.", "lab_check": "Against the largest principal values at ten nuclei, of interstitial Zn in ZnSe, H in CaF₂, muonium in MgO and the radicals ZnH, GaO and InO, HSE06's median miss was 5%, with eight within 30%, which passes our bars of 15% and three quarters. r²SCAN's was 5%, and LAK's 6%. But the only Ga and In among them, in GaO and InO, were 46 and 68% too small in HSE06, 30 and 44% in r²SCAN, and 10 and 12% in LAK. We found no measured coupling of a vacancy, or in a film.", "series": "Hyperfine couplings: oxygen vacancies in amorphous In–Ga oxide (In:Ga = 1:5)", "cell": {"name": "cell 3, site 151", "atoms_with_no_defect": "In12 Ga60 O108", "side_Å": 13.06, "film's_density_g/cm³": 5.5}, "charge": "+1", "metals_about_the_vacant_site_in_the_perfect_film": "Ga3", "atoms_within_4_Å_of_the_defect_or_described_below,_by_their_numbers_in_this_cell,_xyz_in_Å": "the vacant site: 0.00 0.00 0.00; Ga 33: -1.07 1.21 0.51; Ga 29: 1.61 1.03 -0.30; O 138: -1.17 0.11 1.94; Ga 53: -0.36 -1.58 1.66; O 162: -0.71 -2.50 0.17; O 127: 2.26 0.02 -1.61; O 82: 1.32 -1.27 2.21; O 131: 2.17 1.51 1.35; O 154: -2.74 1.19 -0.31; O 116: 1.12 2.60 -1.20; O 151: -0.75 3.01 0.68; O 144: -0.90 1.33 -2.91; In 10: 1.40 0.60 3.15; Ga 27: -2.44 1.95 -2.02; Ga 40: 0.37 -3.64 -0.77; O 150: 1.84 -2.86 -1.61; Ga 55: 0.82 2.23 -2.96; Ga 21: 2.89 3.13 2.03; Ga 15: -4.23 1.92 0.64", "electrons": "one more than O²⁻, OH⁻, H⁻ and H₂ need", "spin's_spread": {"r²SCAN": 0.042, "LAK": 0.043, "HSE06": 0.038}, "atom_with_the_most_spin_in_its_sphere": {"r²SCAN": "Ga 33", "LAK": "Ga 33", "HSE06": "Ga 33"}, "nuclei,_which_are_any_H_and_the_atoms_with_the_most_spin_or_contact_density": [{"nucleus": "⁶⁹Ga of atom 33", "neighbours": "O at 1.81, 1.84 and 1.87 Å; nearest metal Ga at 2.80 Å", "from_the_defect_Å": 1.69, "in_the_perfect_film": "O at 1.81, 1.81, 1.85 and 1.86 Å; nearest metal Ga at 2.79 Å", "moved_from_there_Å": 0.23, "spin_in_s,_p_and_d": {"r²SCAN": "0.064 0.097 0.016", "LAK": "0.065 0.096 0.015", "HSE06": "0.066 0.100 0.017"}, "isotropic_coupling_MHz": {"r²SCAN": 1210, "LAK": 1222, "HSE06": 1222}, "principal_values_MHz": {"r²SCAN": [1142, 1147, 1341], "LAK": [1152, 1155, 1361], "HSE06": [1152, 1156, 1357]}}, {"nucleus": "⁶⁹Ga of atom 29", "neighbours": "O at 1.78, 1.81 and 1.87 Å; nearest metal Ga at 2.80 Å", "from_the_defect_Å": 1.93, "in_the_perfect_film": "O at 1.81, 1.83, 1.84 and 1.90 Å; nearest metal Ga at 3.04 Å", "moved_from_there_Å": 0.25, "spin_in_s,_p_and_d": {"r²SCAN": "0.032 0.064 0.018", "LAK": "0.030 0.061 0.018", "HSE06": "0.033 0.067 0.019"}, "isotropic_coupling_MHz": {"r²SCAN": 583, "LAK": 551, "HSE06": 586}, "principal_values_MHz": {"r²SCAN": [532, 539, 679], "LAK": [497, 504, 653], "HSE06": [533, 539, 684]}}, {"nucleus": "¹⁷O of atom 138", "neighbours_(and_how_many_O_each_metal_has)": "Ga at 1.81 Å (3 O), Ga at 1.89 Å (4 O), In at 2.36 Å (6 O)", "from_the_defect_Å": 2.26, "in_the_perfect_film": "Ga at 1.81 Å (4 O), Ga at 1.98 Å (5 O), In at 2.22 Å (6 O)", "moved_from_there_Å": 0.35, "spin_in_s,_p_and_d": {"r²SCAN": "0.004 0.085 0.000", "LAK": "0.004 0.089 0.000", "HSE06": "0.004 0.083 0.000"}, "isotropic_coupling_MHz": {"r²SCAN": -35.6, "LAK": -38.7, "HSE06": -32.4}, "principal_values_MHz": {"r²SCAN": [-18.4, -18.5, -70.0], "LAK": [-22.0, -22.3, -71.6], "HSE06": [-15.4, -15.8, -66.2]}}, {"nucleus": "¹⁷O of atom 116", "neighbours_(and_how_many_O_each_metal_has)": "Ga at 1.82 Å (4 O), Ga at 1.87 Å (3 O), Ga at 2.03 Å (5 O)", "from_the_defect_Å": 3.07, "in_the_perfect_film": "Ga at 1.81 Å (4 O), Ga at 1.90 Å (4 O), Ga at 1.94 Å (5 O)", "moved_from_there_Å": 0.21, "spin_in_s,_p_and_d": {"r²SCAN": "0.003 0.067 0.000", "LAK": "0.003 0.067 0.000", "HSE06": "0.003 0.063 0.000"}, "isotropic_coupling_MHz": {"r²SCAN": -26.8, "LAK": -29.8, "HSE06": -25.9}, "principal_values_MHz": {"r²SCAN": [-12.8, -13.2, -54.5], "LAK": [-16.5, -16.9, -55.8], "HSE06": [-12.5, -12.9, -52.3]}}, {"nucleus": "⁶⁹Ga of atom 21", "neighbours": "O at 1.83, 1.85, 1.88 and 1.90 Å; nearest metal Ga at 3.05 Å", "from_the_defect_Å": 4.72, "in_the_perfect_film": "O at 1.84, 1.85, 1.88 and 1.89 Å; nearest metal Ga at 3.02 Å", "moved_from_there_Å": 0.07, "spin_in_s,_p_and_d": {"r²SCAN": "0.002 0.003 0.001", "LAK": "0.002 0.003 0.001", "HSE06": "0.002 0.003 0.001"}, "isotropic_coupling_MHz": {"r²SCAN": 41.5, "LAK": 37.4, "HSE06": 38.3}, "principal_values_MHz": {"r²SCAN": [39.0, 39.2, 46.4], "LAK": [34.7, 34.9, 42.5], "HSE06": [35.8, 36.0, 42.9]}}, {"nucleus": "⁶⁹Ga of atom 15", "neighbours": "O at 1.83, 1.84, 1.87 and 1.91 Å; nearest metal Ga at 3.07 Å", "from_the_defect_Å": 4.69, "in_the_perfect_film": "O at 1.84, 1.84, 1.87 and 1.89 Å; nearest metal Ga at 3.03 Å", "moved_from_there_Å": 0.11, "spin_in_s,_p_and_d": {"r²SCAN": "0.002 0.002 0.001", "LAK": "0.002 0.002 0.001", "HSE06": "0.002 0.002 0.001"}, "isotropic_coupling_MHz": {"r²SCAN": 32.9, "LAK": 30.0, "HSE06": 28.8}, "principal_values_MHz": {"r²SCAN": [31.2, 31.6, 35.7], "LAK": [28.2, 28.6, 33.3], "HSE06": [27.3, 27.6, 31.5]}}], "ESR_pattern's_standard_deviation_mT": {"whole": {"r²SCAN": 54.0, "LAK": 53.9, "HSE06": 54.4}, "without_the_nucleus_that_adds_most": {"r²SCAN": 23.8, "LAK": 22.5, "HSE06": 23.8}}, "run_times": ["r²SCAN single point with spin, and hyperfine couplings, in VASP (179 atoms): 2,189 s on 16 vCPUs (Intel Xeon).", "LAK single point with spin, and hyperfine couplings, in VASP (179 atoms): 2,462 s on 16 vCPUs (AMD EPYC).", "HSE06 single point with spin, and hyperfine couplings, in VASP (179 atoms): 4,656 s on 32 vCPUs (Intel Xeon)."]}